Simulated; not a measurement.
{"formula": "K2MgMo2O8·2H2O", "space_group": "P-1", "property": "Bader charges", "method": {"name": "r²SCAN, with Bader's analysis of the density", "program": "our DFT code", "known_error": "In our tests on over 100 crystals, our DFT code's and VASP's mean charges of an element differed by 0.01 e in the median, and by about 0.3 e at most, in perchlorates, where our DFT code's match a calculation with all the electrons."}, "notes": ["Sites are numbered by element in the order of the structure's list, and are given only where an element's atoms differ by 0.05 e or more.", "A Bader charge is not an oxidation state: in a salt it's usually smaller, and in an alloy it also counts how the atoms share the space.", "Our own script averages the atoms' charges, and gives any maximum of the density on a bond between two like atoms of a non-metal or metalloid to those atoms.", "The remaining notes are on the crystal's structure and ground state.", "In a wide-gap oxide of Ti, V, Nb, Ta, Mo or W, the gap in r²SCAN is typically 0 to 15% below the measured edge of absorption, by our tests."], "caution": "The crystal's structure or ground state is in some doubt; see the notes after the results.", "values": {"mean_charges_e": {"K": 0.88, "Mg": 1.78, "Mo": 2.69, "O": -1.15, "H": 0.64}, "charges_of_unlike_sites_e": {"O1": -1.31, "O2": -1.16, "O3": -1.09, "O4": -1.01, "O5": -1.16}, "mean_basin_volumes_Å3": {"K": 19.1, "Mg": 4.8, "Mo": 11.3, "O": 17.7, "H": 1.7}}, "structure": {"cell": {"a": 5.862, "b": 6.486, "c": 7.7, "alpha": 110.9, "beta": 96.28, "gamma": 109.25}, "sites": [["K", "2i", 0.3383, 0.7108, 0.2425], ["Mg", "1a", 0, 0, 0], ["Mo", "2i", 0.3281, 0.6634, 0.7619], ["O", "2i", 0.0515, 0.986, 0.2672], ["O", "2i", 0.1007, 0.7055, 0.8917], ["O", "2i", 0.2378, 0.3507, 0.6255], ["O", "2i", 0.3547, 0.8128, 0.613], ["O", "2i", 0.3783, 0.2318, 0.0722], ["H", "2i", 0.0745, 0.1317, 0.7041], ["H", "2i", 0.123, 0.1314, 0.389]], "relaxed_in": "r²SCAN", "starting_structure": "a calculated one from the Materials Project"}, "ground_state": {"method": "r²SCAN", "program": "our DFT code", "energy_above_hull_meV_per_atom": 0, "magnetic_order": "none"}, "notes_on_the_results": {"notes": ["The remaining notes are on the crystal's structure and ground state.", "Learned potentials relaxed some other structures of this formula and put them higher, and DFT didn't calculate them, so one may still be lower."]}, "run_times": {"this_property": ["Our DFT code, r²SCAN single point with Bader charges (19 atoms, 160 k-points): 14 s on 16 vCPUs (AMD EPYC)."]}}